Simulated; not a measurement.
{"formula": "IrBe5", "space_group": "F-43m", "property": "Bader charges", "method": {"name": "r²SCAN, with Bader's analysis of the density", "program": "our DFT code", "known_error": "In our tests on over 100 crystals, our DFT code's and VASP's mean charges of an element differed by 0.01 e in the median, and by about 0.3 e at most, in perchlorates, where our DFT code's match a calculation with all the electrons."}, "notes": ["Sites are numbered by element in the order of the structure's list, and are given only where an element's atoms differ by 0.05 e or more.", "A Bader charge is not an oxidation state: in a salt it's usually smaller, and in an alloy it also counts how the atoms share the space.", "Our own script averages the atoms' charges, and gives any maximum of the density on a bond between two like atoms of a non-metal or metalloid to those atoms.", "Electrons between the atoms, as in an electride, count as an atom's unless the density has a maximum there.", "The values leave out spin–orbit coupling."], "values": {"mean_charges_e": {"Ir": -4.93, "Be": 1.53}, "charges_of_unlike_sites_e": {"Be1": 1.57, "Be2": 1.51}, "mean_basin_volumes_Å3": {"Ir": 32.4, "Be": 2.1}, "electrons_outside_the_atoms_per_formula_unit": 2.69}, "structure": {"cell": {"a": 5.933}, "sites": [["Ir", "4a", 0, 0, 0], ["Be", "4c", 0.25, 0.25, 0.25], ["Be", "16e", 0.6252, 0.6252, 0.6252]], "relaxed_in": "r²SCAN", "starting_structure": "a calculated one, made by putting other elements into a structure from the Materials Project or the Crystallography Open Database and relaxing it with the learned potential PET-OMat"}, "ground_state": {"method": "r²SCAN", "program": "our DFT code", "energy_above_hull_meV_per_atom": 0, "magnetic_order": "none"}, "notes_on_the_results": {"notes": ["The density has maxima away from the nuclei, whose 2.69 electrons per formula unit belong to no atom.", "The basins leave out 18% of the cell, where the density is under 0.001 electrons per bohr³ or belongs to no atom."]}, "run_times": {"this_property": ["Our DFT code, r²SCAN single point with Bader charges (6 atoms, 12×12×12 k-mesh): 16 s on 4 vCPUs (Intel Xeon)."]}}